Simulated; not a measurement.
{"formula": "Zn4TeSe2S", "space_group": "I-42m", "property": "band gap under pressure", "method": {"name": "r²SCAN, from cells of slightly less and more volume with the shape and atoms relaxed, at 0 K", "program": "dft", "known_error": "In our tests of r²SCAN on nine mostly stiff crystals without moments, the gap's dE/d ln V was on average 1.0 eV from the measured one and its dE/dP 7 meV per GPa, though a soft crystal's error per GPa can be many times that."}, "notes": ["The slopes leave out spin–orbit coupling, which can change them.", "The remaining notes are on the crystal's structure and ground state.", "The gap in r²SCAN is typically 20 to 30% too narrow, by our tests.", "With spin–orbit coupling a gap in r²SCAN is usually too narrow, so it needn't be nearer the real one than the gap without."], "values": {"gap_slope_with_pressure_meV_per_GPa": 65.6, "gap_slope_with_log_volume_eV": -4.17, "least_direct_gap_slope_with_log_volume_eV": -4.17, "hydrostatic_bulk_modulus_GPa": 63.5}, "structure": {"cell": {"a": 5.711, "c": 11.396}, "sites": [["Zn", "8i", 0.2302, 0.2302, 0.3737], ["Te", "2a", 0, 0, 0], ["Se", "4d", 0, 0.5, 0.25], ["S", "2b", 0, 0, 0.5]], "relaxed_in": "r²SCAN", "starting_structure": "a calculated one from the Alexandria database"}, "ground_state": {"method": "r²SCAN", "program": "dft", "energy_above_hull_meV_per_atom": 22, "band_gap_eV": 1.88, "band_gap_with_spin_orbit_eV": 1.76, "magnetic_order": "none"}, "notes_on_the_results": {"notes": ["With 2% less and more volume (steps of 0.02 in ln V), and the shape and atoms relaxed, the pressure changes by +1.33 and −1.21 GPa, which is a bulk modulus of 63.5 GPa. Each 1% of volume changes a by 0.34% and c by 0.32%.", "The r²SCAN gap changes by +83 meV when squeezed and by −84 meV when stretched, so dE/d ln V is −4.17 eV and dE/dP is 65.6 meV per GPa.", "The gap stays direct, so the least direct gap has nearly the same slope."]}, "run_times": {"this_property": ["r²SCAN relaxation in a fixed cell, 5 runs (8 atoms, 200 k-points): from 13 s (1 step) to 19 s (2 steps) on 4 vCPUs (AMD EPYC), summing to 84 s.", "r²SCAN single point with band energies, 3 runs (8 atoms, 75 k-points, bands at 37 k-points): 12 s each on 4 vCPUs (AMD EPYC), summing to 36 s.", "Together these used 8.0 vCPU-minutes."]}}